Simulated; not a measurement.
{"formula": "Ti4AgIn5", "space_group": "P4/mmm", "property": "relaxed structure and formation energy", "method": {"name": "r²SCAN", "program": "dft", "known_error": "On alloys and other crystals with few anions or none in our tests, it missed measured formation enthalpies by 0.05 eV per atom and volumes by 1.5% on average. Its competing phases and elements may have used any of our builds. Put on one zero, their energies agreed within 0.13 meV per atom in nine of ten, but about one magnetic run in fifty ended in another state."}, "notes": ["A learned potential took the relaxation's first steps, and DFT finished it. No distortion of lower symmetry was looked for, except any that an order of spins or orbitals brings, so the crystal may be unstable against one.", "The hull is built from a list of measured and predicted phases of these elements, in the same method. Most of those were relaxed by a learned potential and then loosely by DFT, which in a few left the potential's cell as it was.", "In our tests the cohesive energies of 22 transition metals missed by 0.4 eV per atom on average, and a compound carries its elements' errors in proportion.", "The states at the Fermi level are averaged over about 0.1 eV.", "A label such as Ti1 counts that element's sites, in the structure's order.", "The formation energy is relative to ω-Ti (lower in r²SCAN than its usual form), fcc Ag and tetragonal In.", "Our list of phases has no other structure of this formula, so none was compared."], "caution": "Some of these results are doubtful; see the notes after them.", "values": {"formation_energy_eV_per_atom": -0.208, "energy_above_hull_meV_per_atom": 27, "cohesive_energy_eV_per_atom": 3.57, "band_gap_eV": 0.0, "states_at_fermi_level_per_eV_per_atom": 0.58, "unenhanced_sommerfeld_coefficient_mJ_per_K2_per_mol_of_atoms": 1.36, "density_g_per_cm3": 7.54, "volume_Å3_per_atom": 19.24, "magnetic_order": "antiferromagnetic", "kind_of_order_is_decided_in_this_method": true, "net_moment_μB_per_formula_unit": 0.0, "dimensions_of_bonding": 3, "is_polar": false, "nearest_neighbours_Å": {"Ti–In": 2.99, "Ag–Ag": 3.0, "In–In": 3.0}, "neighbours": {"Ti1": "8 In (4 at 2.99 and 4 at 3.01 Å) and 4 Ti at 3.00 Å [cuboctahedron]", "Ti2": "8 In (4 at 3.00 and 4 at 3.02 Å) and 4 Ti at 3.00 Å [cuboctahedron]", "Ag": "4 Ag at 3.00 Å and 8 In at 3.03 Å [cuboctahedron]", "In1": "4 In at 3.00 Å and 8 Ti at 3.02 Å [cuboctahedron]", "In2": "4 Ti at 2.99 Å, 4 In at 3.00 Å and 4 Ag at 3.03 Å [cuboctahedron]", "In3": "8 Ti (4 at 3.00 and 4 at 3.01 Å) and 4 In at 3.00 Å [cuboctahedron]"}, "lowest_mixture_of_other_formulas": [{"formula": "TiIn", "space_group": "P4/mmm", "share_of_atoms": 0.686, "formation_energy_eV_per_atom": -0.263, "structure_is_from": "the Materials Project"}, {"formula": "Ti2In5", "space_group": "P4/mbm", "share_of_atoms": 0.2, "formation_energy_eV_per_atom": -0.251, "structure_is_from": "the Materials Project"}, {"formula": "Ag7In", "space_group": "Fm-3m", "share_of_atoms": 0.114, "formation_energy_eV_per_atom": -0.032, "structure_is_from": "Alexandria"}], "energy_above_that_mixture_meV_per_atom": 27}, "structure": {"cell": {"a": 3.004, "c": 21.314}, "sites": [["Ti", "2g", 0, 0, 0.1996], ["Ti", "2g", 0, 0, 0.3994], ["Ag", "1a", 0, 0, 0], ["In", "1d", 0.5, 0.5, 0.5], ["In", "2h", 0.5, 0.5, 0.101], ["In", "2h", 0.5, 0.5, 0.2998]], "relaxed_in": "r²SCAN", "before_relaxation": {"source": "a calculated one from the Alexandria database", "space_group": "P4/mmm", "cell": {"a": 3.029, "c": 21.11}, "sites": [["Ti", "2g", 0, 0, 0.2015], ["Ti", "2g", 0, 0, 0.4], ["Ag", "1a", 0, 0, 0], ["In", "1d", 0.5, 0.5, 0.5], ["In", "2h", 0.5, 0.5, 0.1032], ["In", "2h", 0.5, 0.5, 0.3011]]}}, "repeats": [{"of": "relaxation and ground state", "report": ["It gave no result. It was stopped before it finished."], "run_times": {"this_calculation": ["The learned potential PET-OMat, finite-difference Hessian to precondition DFT's relaxation (20 atoms): 8 s on 4 vCPUs (AMD EPYC)."]}}], "notes_on_the_results": {"notes": ["Only some starts reach its moments, and DFT often gives such a metal moments that the real one lacks, so this one's may not be real."]}, "run_times": {"relaxation_and_ground_state": ["The learned potential PET-MAD, first guess at the structure, which DFT may not use (10 atoms): 13 s on 4 vCPUs (AMD EPYC).", "r²SCAN single point, 18 runs: from 8 s (10 atoms, 200 k-points, light settings) to 53 s (20 atoms, 81 k-points, spin-polarised, light settings) on 4 vCPUs (AMD EPYC), summing to 6.8 min.", "r²SCAN single point, 19 runs (spin-polarised): from 14 s (20 atoms, 128 k-points, light settings) to 42 s (20 atoms, 100 k-points, light settings) on 16 vCPUs, summing to 7.4 min.", "r²SCAN relaxation, 2 runs (10 atoms, 196 k-points, 5 steps): 20 to 23 s each on 4 vCPUs (AMD EPYC).", "r²SCAN relaxation (20 atoms, 121 k-points, spin-polarised, 5 steps): 19 s on 16 vCPUs (AMD EPYC).", "r²SCAN single point with band energies (20 atoms, 256 k-points, bands at 73 k-points, spin-polarised): 37 s on 16 vCPUs (AMD EPYC).", "Together these used 2.7 vCPU-hours."]}}